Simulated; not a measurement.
{"material": "amorphous Ge₃₆P₇Se₅₁S₆", "nominal_atomic_percent": {"Ge": 36.0, "P": 7.0, "S": 6.0, "Se": 51.0}, "how_its_cells_were_made": "A learned potential (a NEP) cooled 6 melts of about 100 atoms (starting temperature 1200 K) at 0.7 K/ps, under 0.3 GPa, and another, PET-MAD, annealed them. VASP, in r²SCAN+rVV10 without spin, then relaxed each glass's atoms and volume at 0 K. The melts were cooled under a load, which was chosen to bring six trial glasses near their measured densities. So fast a quench leaves more disorder than a real glass has, and the composition may really crystallise or unmix.", "cells": 6, "density": {"method": "The volume that VASP's r²SCAN+rVV10 gave after the learned potential's quench.", "known_error": "It was about 4% under the measured density in 32 chalcogenide glasses and films.", "g_per_cm3": 4.2}, "thermal_conductivity": {"method": "Calculated by the harmonic theory of Allen and Feldman, in r²SCAN+rVV10 without spin, by our plane-wave PAW DFT code. That relaxed each cell's atoms again at its volume, to 0.003 eV/Å, and found its force constants by perturbation theory, at 300 eV and Γ. They were interpolated to 4×4×4 wavevectors, with the long-ranged forces of the Born charges. A mode's diffusivity sums its couplings to the others by the heat flux, and we gave that sum's delta function a Gaussian's standard deviation of 0.44 to 0.47 meV, which is four spacings of the lower half of the modes. The modes have Bose–Einstein statistics, and the structure is frozen at every temperature. Anharmonicity, the long free paths of sound waves, any electrons' heat and a film's interfaces are left out.", "known_error": "It usually reads low, and it failed its check on changes. For about 35 chalcogenide glasses and films at room temperature, it gave a median of about 0.75 of the measured value, and 0.6 to 1.15 for eight in ten. Most bulk selenides read about 0.7, as did Ge₂Sb₂Te₅, the best-measured film, while one laboratory's films and two Te-rich glasses mostly read high. It followed the changes among bulk Ge–Ga–Se glasses, but among like tellurides it did worse than assuming none. Other temperatures are unchecked, and many such glasses soften or crystallise below 600 K.", "numerical_tests": "In tests on about ten chalcogenide cells, another k-point moved the value at 300 K by up to 4%, and the recommended 500 eV by about 1% at most. Leaving out the Born charges' forces lowered it by 2 to 6%. VASP's force constants, with our own sum, gave 7% more in one cell. Twice the atoms moved GeSe₂'s by −1 ± 3%.", "at_300_k_w_per_m_k": 0.172, "its_standard_error_over_the_cells": 0.004, "by_cell_at_300_k_w_per_m_k": {"1": 0.186, "2": 0.176, "3": 0.175, "4": 0.169, "5": 0.16, "6": 0.165}, "thermal_diffusivity_at_300_k_mm2_per_s": 0.124, "by_temperature_w_per_m_k": {"100 K": 0.151, "150 K": 0.163, "200 K": 0.168, "250 K": 0.17, "300 K": 0.172, "400 K": 0.173, "500 K": 0.174, "600 K": 0.175}}, "minimum_thermal_conductivity": {"method": "Cahill and Pohl's formula, for comparison, with the speeds of sound from Voigt's averages of VASP's r²SCAN+rVV10 elastic constants. For those a learned potential proposed how the ions follow a strain.", "known_error": "It reads high. For about 35 chalcogenides, the value at 300 K was a median 1.3 times the measured one, and 1.1 to 2.1 for eight in ten. Such cells' Young's moduli average about 14% under the measured ones, so the speeds are probably a little low.", "longitudinal_and_transverse_speeds_km_per_s": [2.58, 1.45], "at_300_k_w_per_m_k": 0.33, "at_high_temperature_w_per_m_k": 0.33}, "thermodynamics": {"method": "Our harmonic sums over the same r²SCAN+rVV10 modes of our DFT code, at constant volume.", "known_error": "They weren't checked against measurements. They leave out anharmonicity, expansion, the glass transition and the configurational entropy.", "heat_capacity_j_per_g_k": {"100 K": 0.227, "150 K": 0.279, "200 K": 0.306, "250 K": 0.321, "300 K": 0.33, "400 K": 0.34, "500 K": 0.345, "600 K": 0.347}, "vibrational_entropy_at_300_k_j_per_k_and_mole_of_atoms": 37.8, "zero_point_energy_mev_per_atom": 30.8}, "vibrations": {"method": "Our sums over the same harmonic r²SCAN+rVV10 modes and Allen–Feldman diffusivities of our DFT code, with the cells pooled. A participation ratio is 1 where all atoms share a mode's energy equally.", "known_error": "They weren't checked against measurements. In four cells of various glasses, VASP's wavenumbers agreed within about 5 cm⁻¹ (root mean square). So small a cell describes the lowest band poorly, and overstates a localised mode's participation ratio.", "columns": ["per cent of the modes", "their mean diffusivity in mm²/s", "per cent of the conductivity at 300 K", "their mean participation ratio at Γ", "per cent of the infrared intensity at Γ, by the Born charges of every cell"], "by_wavenumber_per_cm": {"0 to 50": [12.1, 0.35, 36.7, 0.42, 0.9], "50 to 100": [24.6, 0.187, 39.3, 0.44, 5.8], "100 to 150": [15.9, 0.098, 13.1, 0.36, 8.1], "150 to 200": [10.5, 0.034, 2.9, 0.16, 13.6], "200 to 250": [12.1, 0.03, 2.8, 0.15, 26.0], "250 to 300": [12.6, 0.042, 4.0, 0.17, 23.6], "300 to 350": [6.8, 0.02, 1.0, 0.08, 11.0], "350 to 400": [3.8, 0.007, 0.2, 0.04, 8.4], "400 to 450": [1.3, 0.001, 0.0, 0.03, 2.1], "450 to 500": [0.3, 0.0, 0.0, 0.02, 0.5]}}, "dielectric_response": {"method": "Perturbation theory in r²SCAN+rVV10 by our DFT code, on one shifted k-point, with the ions' part from the harmonic modes at Γ. One soft mode can dominate that part in a cell, so these are medians over every cell.", "known_error": "These weren't checked against measurements, and defect levels in a quenched cell's gap can inflate them. In 99 chalcogenide cells the electronic constant was a median 6% above that of a method in VASP, and the static one 9%. In cell 4, the program warned that the k-points may be too few for this response.", "electronic_dielectric_constant": 7.75, "static_dielectric_constant": 12.0, "mean_born_charges_e": {"Ge": 2.25, "P": 0.06, "S": -1.66, "Se": -1.4}}, "run_times": ["r²SCAN+rVV10 relaxation, perturbation theory with a field and Allen–Feldman sums in our DFT code, 6 runs (97 to 102 atoms): 570 to 993 s each on 16 vCPUs (AMD EPYC)."]}